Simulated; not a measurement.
{"formula": "CuMgZn2S4", "space_group": "I-42m", "property": "band gap", "method": {"name": "HSE06, without phonons or spin–orbit coupling", "program": "The DFT code, with its own PAW data", "known_error": "In our tests on 44 magnetic insulators of 3d metals, HSE06 missed the measured gap, mostly an edge of absorption, by 0.7 eV on average, and was usually too wide."}, "caution": "The crystal's structure or ground state is in some doubt; see the notes after the results.", "values": {"band_gap_eV": 0.49, "gap_type": null, "least_direct_gap_eV": null, "sizes_of_the_largest_moments_within_atomic_spheres_μB": {"Cu": 0.58}}, "structure": {"cell": {"a": 5.368, "c": 11.012}, "sites": [["Cu", "2a", 0, 0, 0], ["Mg", "2b", 0, 0, 0.5], ["Zn", "4d", 0, 0.5, 0.25], ["S", "8i", 0.2375, 0.2375, 0.1276]], "relaxed_in": "r²SCAN", "starting_structure": "a calculated one from the Alexandria database"}, "ground_state": {"method": "r²SCAN", "program": "dft", "energy_above_hull_meV_per_atom": 91, "band_gap_eV": 0.0, "magnetic_order": "ferromagnetic", "kind_of_order_is_decided_in_this_method": false}, "notes_on_the_results": {"notes": ["By itself the majority spin has a gap of 3.56 eV, and the minority spin one of 0.49.", "The band edges were sought over the whole zone, but the least direct gap wasn't.", "HSE06's state is the lowest that the DFT code found in a search among other orbitals, spin states and valences, in the ground state's cell and magnetic order.", "It lies 30 meV per atom below the state that HSE06 reaches without a search, which has no gap.", "Its electrons have less symmetry than the structure, which wasn't relaxed in that state.", "A distortion would probably widen the gap.", "The search can miss a lower state, and doesn't try orders of the charges or orbitals that need a larger cell.", "The gap is from a k-mesh of 125 points, and changes by under 1% on one of 343.", "The remaining notes are on the crystal's structure and ground state.", "The magnetic order is undecided, since the lowest states are too close to rank with confidence. DFT often gives a metal weak moments that the real one lacks, so this one's may not be real."]}, "run_times": {"this_property": ["HSE06 single point (8 atoms, 5×5×5 k-mesh, spin-polarised): 28 s on 16 vCPUs (Intel Xeon).", "HSE06 search for a lower state of the electrons (8 atoms, 5×5×5 k-mesh, spin-polarised): 5.5 min on 16 vCPUs (Intel Xeon).", "HSE06 single point with a search for the band edges (8 atoms, 5×5×5 k-mesh, spin-polarised): 16 s on 16 vCPUs (Intel Xeon).", "HSE06 single point with a search for the band edges, on a denser k-mesh (8 atoms, 7×7×7 k-mesh, spin-polarised): 46 s on 16 vCPUs (Intel Xeon).", "Together these used 1.9 vCPU-hours."]}}